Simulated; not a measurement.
{"formula": "RbKS", "space_group": "Pnma", "property": "point defect", "of": {"defect": "interstitial K"}, "method": {"name": "r²SCAN+rVV10 supercell at one k-point, searched from several starting structures in PBEsol, corrected for its size, and set against HSE06's band edges", "program": "VASP 6.6.1, with our DFT code for the band edges and the permittivity, and pydefect 0.10.1 for the correction"}, "notes": ["Charges from +1 to −1 were calculated, in a supercell of 48 atoms whose images lie 12.4 Å apart. There, at one mean-value k-point, away from Γ, VASP relaxed six defect structures with PBEsol, and then, with r²SCAN+rVV10, the best at each charge that the defect held. A relaxation stops, often at its first step in the second functional, once it is predicted to gain under 4 meV more in the first or 8 meV in the second, and that gain is counted. One that runs out of steps may have up to 50 meV left. The size correction (after Kumagai and Oba) uses a static permittivity of 7.3 to 8.0 by axis.", "Only its likeliest places were calculated, so a lower one may have been missed. Only the nearest neighbours are listed, so longer bonds may be left out. HSE06 often makes so wide a gap too narrow, by a few tenths of an eV or, in the widest, by over 2 eV, so levels may lie further from one edge or both than is given, and one just inside the true gap may be missed. The edges' error also passes into the formation energies of charged states, and of those with a shallow or localised carrier.", "The remaining notes are on the crystal's structure and ground state.", "The gap in r²SCAN+rVV10 is typically 20 to 30% too narrow, by our tests."], "caution": "The crystal's structure or ground state is in some doubt; see the notes after the results.", "structure": {"cell": {"a": 8.135, "b": 4.977, "c": 9.38}, "sites": [["Rb", "4c", 0.0209, 0.25, 0.1821], ["K", "4c", 0.1502, 0.25, 0.576], ["S", "4c", 0.2635, 0.25, 0.8923]], "relaxed_in": "r²SCAN+rVV10", "starting_structure": "a calculated one from the Materials Project"}, "values": {"host_band_gap_eV": 3.41, "stable_charges": [1, 0], "transition_levels": [{"charges": "+1/0", "above_valence_band_eV": 3.33, "below_conduction_band_eV": 0.08, "kind": "shallow donor"}], "formation_energy_with_fermi_level_at_valence_band_top_eV": {"+1": -1.31, "0": 2.02}, "formation_energy_with_fermi_level_in_mid_gap_eV": 0.4, "growth_for_these_energies": {"favours_the_defect": "most", "chemical_potentials_from_elements_at_0_K_eV": {"K": 0.0}, "in_equilibrium_with": ["elemental K"]}, "opposite_growth": {"chemical_potentials_from_elements_at_0_K_eV": {"K": -1.61}, "in_equilibrium_with": ["solid Rb₂S₂ from the Materials Project"], "adds_to_formation_energy_eV": 1.61}}, "ground_state": {"method": "r²SCAN+rVV10", "program": "our DFT code", "energy_above_hull_meV_per_atom": 0, "magnetic_order": "none"}, "notes_on_the_results": {"notes": ["Aligned by the mean electrostatic potential, HSE06's valence-band top lies 0.42 eV below r²SCAN+rVV10's, and its conduction-band bottom 0.11 eV above r²SCAN+rVV10's, whose gap is 2.88 eV with the supercell's settings. Unless it is said below, a deep level stays put while those edges move, so its depth changes by that edge's shift.", "The level (+1/0) is shallow: no deeper state of its electron was found by a search that began in PBEsol, and a hydrogen-like model with a calculated band mass of 0.32 free-electron masses binds it by roughly 0.075 eV.", "At a charge of +1, it has 1 K at 2.84 Å, 4 S at 2.95 to 3.19 Å and 3 Rb at 3.08 to 3.16 Å.", "With the Fermi level less than 1.31 eV above the valence-band top its energy is below zero, so it would form until it had pushed the Fermi level back.", "The remaining notes are on the crystal's structure and ground state.", "Learned potentials relaxed some other structures of this formula and put them higher, and DFT didn't calculate them, so one may still be lower."], "on_the_method": {"known_error": "This sort of defect wasn't checked systematically, but donors' levels deeper than 0.1 eV were 0.4 eV from measured ones on average, and anion vacancies' 0.6 eV; formation energies were 0.5 eV off for Schottky and Frenkel pairs, nearly all in halides, and a like calculation of neutral oxygen vacancies was 0.8 eV off."}}, "run_times": {"this_property": ["Our DFT code, r²SCAN single point, 2 runs (12 atoms): 12 s (24 k-points) and 26 s (108 k-points) on 4 vCPUs (AMD EPYC).", "Our DFT code, r²SCAN single point with band energies (12 atoms, 24 k-points, bands at 54 k-points): 8 s on 16 vCPUs (AMD EPYC).", "Our DFT code, r²SCAN single point with band energies (12 atoms, 24 k-points, bands at 4 k-points): 13 s on 4 vCPUs (AMD EPYC).", "Our DFT code, HSE06 single point (12 atoms, 45 k-points): 69 s on 16 vCPUs (AMD EPYC).", "Our DFT code, r²SCAN single point with band energies (12 atoms, 54 k-points, bands at 4 k-points): 10 s on 4 vCPUs (AMD EPYC).", "Our DFT code, r²SCAN DFPT Γ-point phonons, permittivity and Born charges with their ground state (12 atoms, 54 k-points, further k-points of its own for the field's response): 37 s on 16 vCPUs (AMD EPYC).", "pydefect, finite-size charge corrections, 6 runs: 2 to 3 s each on 4 vCPUs (AMD EPYC), summing to 15 s.", "Its runs, timed or not, include those on the perfect crystal, and any on an element, but not those behind its hull of competing phases."]}}